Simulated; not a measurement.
{"formula": "MgTaMn4", "space_group": "F-43m", "property": "magnetic ordering temperature, exchange couplings and magnons", "method": {"name": "r²SCAN linear response, with a classical Monte Carlo", "program": "The DFT code and UppASD 6.0.2"}, "notes": ["The spins are turned slightly, with all the electrons free to relax, and the energy is mapped on E = −Σ J e·e over pairs of unit vectors, so a positive J favours parallel spins.", "The model leaves out anisotropy, which can hold a collinear order against a small gain.", "The Curie–Weiss temperature is much rougher than an ordering temperature, and can have the wrong sign where couplings compete.", "A coupling's neighbours are the number of such pairs that an atom of its first site has, on average.", "The values leave out spin–orbit coupling.", "The remaining notes are on the crystal's structure and ground state.", "r²SCAN can give a metal moments that are too large, or that the real one lacks, and can choose the wrong order."], "caution": "Some of these results are doubtful; see the notes after them.", "values": {"neel_temperature_K": null, "mean_field_temperature_K": null, "curie_weiss_temperature_K": -1430, "model_keeps_the_order": false, "magnon_bandwidth_meV": null, "mean_spins_with_what_they_induce_μB": {"Mn": 2.23}, "chief_couplings": [{"pair": "Mn–Mn", "distance_Å": 2.46, "neighbours": 3, "spins": "67% opposed", "J_meV": -112.1}, {"pair": "Mn–Mn", "distance_Å": 2.48, "neighbours": 1, "spins": "parallel", "J_meV": -79.9}, {"pair": "Mn–Mn", "distance_Å": 2.48, "neighbours": 2, "spins": "parallel", "J_meV": 4.2}, {"pair": "Mn–Mn", "distance_Å": 4.28, "neighbours": 4, "spins": "opposed", "J_meV": -9.4}, {"pair": "Mn–Mn", "distance_Å": 4.28, "neighbours": 4, "spins": "opposed", "J_meV": 2.9}, {"pair": "Mn–Mn", "distance_Å": 4.28, "neighbours": 4, "spins": "parallel", "J_meV": -0.9}, {"pair": "Mn–Mn", "distance_Å": 4.94, "neighbours": 2, "spins": "parallel", "J_meV": 22.3}, {"pair": "Mn–Mn", "distance_Å": 4.94, "neighbours": 10, "spins": "80% opposed", "J_meV": -6.2}, {"pair": "Mn–Mn", "distance_Å": 5.52, "neighbours": 12, "spins": "33% opposed", "J_meV": {"from": -3.8, "to": 5.7}}, {"pair": "Mn–Mn", "distance_Å": 6.54, "neighbours": 4, "spins": "opposed", "J_meV": 3.6}, {"pair": "Mn–Mn", "distance_Å": 6.54, "neighbours": 8, "spins": "half opposed", "J_meV": 1.9}]}, "structure": {"cell": {"a": 6.985}, "sites": [["Mg", "4a", 0, 0, 0], ["Ta", "4c", 0.25, 0.25, 0.25], ["Mn", "16e", 0.6257, 0.6257, 0.6257]], "relaxed_in": "r²SCAN", "starting_structure": "a calculated one from the Alexandria database"}, "ground_state": {"method": "r²SCAN", "program": "dft", "energy_above_hull_meV_per_atom": 136, "magnetic_order": "antiferromagnetic"}, "notes_on_the_results": {"notes": ["In this calculation it is a metal.", "All of one atom's couplings add up to: Mn +157 meV. In such a sum each counts as positive where it favours this order. The model fades them out between 12 and 24 Å, and each sum is of the faded ones, though the chief couplings are given whole. Pairs that the crystal's symmetry relates have different couplings in this order, which no Heisenberg model on a rigid lattice would give. One cause may be that the order strains the cell, so that the pairs' lengths differ from those listed by up to 0.08 Å. The couplings are therefore averaged, and then add up to: Mn +83.2 meV. In the model, parallel spins lie 227 meV per spin above this order, with the structure held.", "Cooled in UppASD, the model ends in another collinear order, 39 meV per spin below this order. That gain is 48.3% of the cooled state's energy. In that state the Mn–Mn pairs at 2.46 Å that are parallel in this order have a mean cosine of −0.01, and the Mn–Mn pairs at 2.46 Å that are opposed in this order have a mean cosine of −0.50. That is for the averaged couplings. With those that were calculated, a small turn lowers this order's energy markedly, so a canted state or another order may lie lower.", "In a classical Monte Carlo (UppASD) the cooled state orders at 139 K, against 623 K in mean field. Since that state isn't the collinear order that was calculated, neither of its temperatures is given as a value. Couplings from small turns may not hold so far from the calculated order, so they suggest only that turning some spins would lower it.", "The response is on a k-mesh of 500 points, with a smearing of 0.1 eV.", "A metal's distant couplings converge slowly. In our test on 142 metals of up to 16 atoms, by the force theorem, a k-mesh 1.5 times as fine, with the couplings faded out by 36 Å, changed the mean-field temperature by a median 1%. It changed those stiffnesses and magnon speeds that we would give as values by a median 3%, and one in ten by over 14%, and it reversed the order's stability against small turns in 9 of the metals.", "The remaining notes are on the crystal's structure and ground state.", "In its magnetic order, a distortion strains the crystal by up to 0.6% and shifts atoms by up to 0.03 Å, which is averaged out in the structure that is given."]}, "run_times": {"this_property": ["r²SCAN single point (12 atoms, 96 k-points, spin-polarised, light settings): 24 s on 4 vCPUs (Intel Xeon).", "r²SCAN single point with exchange couplings (12 atoms, 500 k-points, spin-polarised): 37 min on 16 vCPUs (Intel Xeon).", "UppASD, classical Heisenberg Monte Carlo temperature scan with the model's ground state (8 spins and 10,832 couplings per cell, supercells of some thousands of spins): 17 min on 4 vCPUs (AMD EPYC).", "Together these used 11 vCPU-hours."]}}